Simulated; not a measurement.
{"formula": "KAgF3", "space_group": "Pnma", "property": "infrared spectrum", "method": {"name": "PBEsol+U (U = 5 eV on Ag), from the harmonic vibrations at Γ and the Born charges", "program": "dft", "known_error": "In our tests of r²SCAN on 200 measured infrared and Raman lines of 41 crystals, half of the frequencies were within 1.6% and nine in ten within 7%, soft ones worst, but no intensity was compared with a measurement; none of those tests was on a magnet or was in PBEsol+U."}, "notes": ["By symmetry, the optical modes are 7Ag + 5B1g + 7B2g + 5B3g, seen in Raman spectra alone; 9B1u + 7B2u + 9B3u, seen in infrared spectra alone; and 8Au, seen in neither.", "Only a few kinds of bond are examined in naming a mode's motion, so it may also stretch others.", "The lines are at their harmonic, transverse frequencies. Stability away from Γ wasn't calculated. Intensities are areas, averaged over directions and for a mole of the formula as it's written. A relative one has the largest as 100, and is null where symmetry forbids the line. Brackets give the direction of the field that is absorbed. Only the main shares of the kinetic energy are given.", "The remaining notes are on the crystal's structure and ground state.", "r²SCAN can choose the wrong magnetic order, or give one to a crystal that really has none."], "caution": "The crystal's structure or ground state is in some doubt; see the notes after the results.", "values": {"infrared_active_lines": 25, "strongest_line_cm-1": 429, "its_intensity_km_per_mol": 276, "total_intensity_km_per_mol": 976, "highest_polar_longitudinal_frequency_cm-1": 473, "lines": [{"frequency_cm-1": 59, "symmetry": "Au", "relative_intensity": null, "raman_active": false, "kinetic_energy": "Ag 61%, F 26%"}, {"frequency_cm-1": 63, "symmetry": "Au", "relative_intensity": null, "raman_active": false, "kinetic_energy": "Ag 58%, F 26%, K 16%"}, {"frequency_cm-1": 67, "symmetry": "B2u (∥ b)", "relative_intensity": 0, "raman_active": false, "kinetic_energy": "Ag 73%, F 26%"}, {"frequency_cm-1": 69, "symmetry": "B3u (∥ a)", "relative_intensity": 0, "raman_active": false, "kinetic_energy": "Ag 42%, K 37%, F 21%"}, {"frequency_cm-1": 76, "symmetry": "Ag", "relative_intensity": null, "raman_active": true, "kinetic_energy": "K 60%, F 40%"}, {"frequency_cm-1": 81, "symmetry": "B1u (∥ c)", "relative_intensity": 0, "raman_active": false, "kinetic_energy": "Ag 43%, K 35%, F 21%"}, {"frequency_cm-1": 87, "symmetry": "Ag", "relative_intensity": null, "raman_active": true, "kinetic_energy": "F 80%, K 20%"}, {"frequency_cm-1": 91, "symmetry": "B2g", "relative_intensity": null, "raman_active": true, "kinetic_energy": "F 71%, K 29%"}, {"frequency_cm-1": 97, "symmetry": "Au", "relative_intensity": null, "raman_active": false, "kinetic_energy": "K 59%, Ag 33%"}, {"frequency_cm-1": 97, "symmetry": "B2u (∥ b)", "relative_intensity": 8, "raman_active": false, "kinetic_energy": "K 57%, Ag 28%, F 15%"}, {"frequency_cm-1": 98, "symmetry": "B2g", "relative_intensity": null, "raman_active": true, "kinetic_energy": "K 62%, F 38%"}, {"frequency_cm-1": 99, "symmetry": "B1g", "relative_intensity": null, "raman_active": true, "kinetic_energy": "F 93%"}, {"frequency_cm-1": 111, "symmetry": "B3g", "relative_intensity": null, "raman_active": true, "kinetic_energy": "K 74%, F 26%"}, {"frequency_cm-1": 112, "symmetry": "B1g", "relative_intensity": null, "raman_active": true, "kinetic_energy": "K 53%, F 47%"}, {"frequency_cm-1": 114, "symmetry": "B1u (∥ c)", "relative_intensity": 9, "raman_active": false, "kinetic_energy": "K 73%, Ag 16%"}, {"frequency_cm-1": 117, "symmetry": "B3u (∥ a)", "relative_intensity": 6, "raman_active": false, "kinetic_energy": "K 68%, Ag 25%"}, {"frequency_cm-1": 120, "symmetry": "Ag", "relative_intensity": null, "raman_active": true, "kinetic_energy": "F 91%"}, {"frequency_cm-1": 122, "symmetry": "Au", "relative_intensity": null, "raman_active": false, "kinetic_energy": "Ag 83%"}, {"frequency_cm-1": 126, "symmetry": "B3u (∥ a)", "relative_intensity": 4, "raman_active": false, "kinetic_energy": "F 61%, Ag 37%"}, {"frequency_cm-1": 126, "symmetry": "B2u (∥ b)", "relative_intensity": 2, "raman_active": false, "kinetic_energy": "Ag 68%, F 16%, K 15%"}, {"frequency_cm-1": 127, "symmetry": "B1u (∥ c)", "relative_intensity": 9, "raman_active": false, "kinetic_energy": "Ag 58%, F 39%"}, {"frequency_cm-1": 127, "symmetry": "Ag", "relative_intensity": null, "raman_active": true, "kinetic_energy": "K 75%, F 25%"}, {"frequency_cm-1": 132, "symmetry": "B2g", "relative_intensity": null, "raman_active": true, "kinetic_energy": "K 95%"}, {"frequency_cm-1": 137, "symmetry": "B3g", "relative_intensity": null, "raman_active": true, "kinetic_energy": "F 76%, K 24%"}, {"frequency_cm-1": 139, "symmetry": "B2g", "relative_intensity": null, "raman_active": true, "kinetic_energy": "F 93%"}, {"frequency_cm-1": 145, "symmetry": "B1u (∥ c)", "relative_intensity": 0, "raman_active": false, "kinetic_energy": "F 54%, K 28%, Ag 18%"}, {"frequency_cm-1": 145, "symmetry": "B3u (∥ a)", "relative_intensity": 5, "raman_active": false, "kinetic_energy": "F 80%, Ag 19%"}, {"frequency_cm-1": 152, "symmetry": "B3u (∥ a)", "relative_intensity": 1, "raman_active": false, "kinetic_energy": "K 62%, Ag 21%, F 17%"}, {"frequency_cm-1": 153, "symmetry": "B1u (∥ c)", "relative_intensity": 3, "raman_active": false, "kinetic_energy": "F 66%, K 31%"}, {"frequency_cm-1": 157, "symmetry": "Au", "relative_intensity": null, "raman_active": false, "kinetic_energy": "F 78%, Ag 22%"}, {"frequency_cm-1": 160, "symmetry": "B2u (∥ b)", "relative_intensity": 2, "raman_active": false, "kinetic_energy": "F 69%, Ag 28%"}, {"frequency_cm-1": 160, "symmetry": "Ag", "relative_intensity": null, "raman_active": true, "kinetic_energy": "F 65%, K 35%"}, {"frequency_cm-1": 164, "symmetry": "B1g", "relative_intensity": null, "raman_active": true, "kinetic_energy": "F 61%, K 39%"}, {"frequency_cm-1": 172, "symmetry": "B3g", "relative_intensity": null, "raman_active": true, "kinetic_energy": "F 98%"}, {"frequency_cm-1": 183, "symmetry": "B3u (∥ a)", "relative_intensity": 27, "raman_active": false, "kinetic_energy": "F 71%, Ag 21%"}, {"frequency_cm-1": 189, "symmetry": "B2u (∥ b)", "relative_intensity": 26, "raman_active": false, "kinetic_energy": "F 83%"}, {"frequency_cm-1": 192, "symmetry": "Au", "relative_intensity": null, "raman_active": false, "kinetic_energy": "F 88%"}, {"frequency_cm-1": 194, "symmetry": "B2g", "relative_intensity": null, "raman_active": true, "kinetic_energy": "F 95%"}, {"frequency_cm-1": 199, "symmetry": "B1u (∥ c)", "relative_intensity": 3, "raman_active": false, "kinetic_energy": "F 75%, Ag 20%"}, {"frequency_cm-1": 209, "symmetry": "B1u (∥ c)", "relative_intensity": 10, "raman_active": false, "kinetic_energy": "F 83%"}, {"frequency_cm-1": 212, "symmetry": "Ag", "relative_intensity": null, "raman_active": true, "kinetic_energy": "F 99%"}, {"frequency_cm-1": 214, "symmetry": "B3u (∥ a)", "relative_intensity": 0, "raman_active": false, "kinetic_energy": "F 93%"}, {"frequency_cm-1": 214, "symmetry": "B2g", "relative_intensity": null, "raman_active": true, "kinetic_energy": "F 97%"}, {"frequency_cm-1": 245, "symmetry": "B1u (∥ c)", "relative_intensity": 9, "raman_active": false, "kinetic_energy": "Ag 54%, F 45%"}, {"frequency_cm-1": 267, "symmetry": "B3u (∥ a)", "relative_intensity": 0, "raman_active": false, "kinetic_energy": "Ag 51%, F 48%"}, {"frequency_cm-1": 269, "symmetry": "B3g", "relative_intensity": null, "raman_active": true, "kinetic_energy": "F 100%", "motion": "stretches Ag–F"}, {"frequency_cm-1": 328, "symmetry": "B1g", "relative_intensity": null, "raman_active": true, "kinetic_energy": "F 99%", "motion": "stretches Ag–F"}, {"frequency_cm-1": 345, "symmetry": "Ag", "relative_intensity": null, "raman_active": true, "kinetic_energy": "F 100%", "motion": "stretches Ag–F"}, {"frequency_cm-1": 350, "symmetry": "B1g", "relative_intensity": null, "raman_active": true, "kinetic_energy": "F 99%", "motion": "stretches Ag–F"}, {"frequency_cm-1": 398, "symmetry": "B3g", "relative_intensity": null, "raman_active": true, "kinetic_energy": "F 100%", "motion": "stretches Ag–F"}, {"frequency_cm-1": 399, "symmetry": "B2g", "relative_intensity": null, "raman_active": true, "kinetic_energy": "F 100%", "motion": "stretches Ag–F"}, {"frequency_cm-1": 421, "symmetry": "B2u (∥ b)", "relative_intensity": 10, "raman_active": false, "kinetic_energy": "F 78%, Ag 22%", "motion": "stretches Ag–F"}, {"frequency_cm-1": 422, "symmetry": "Au", "relative_intensity": null, "raman_active": false, "kinetic_energy": "F 77%, Ag 23%", "motion": "stretches Ag–F"}, {"frequency_cm-1": 427, "symmetry": "B3u (∥ a)", "relative_intensity": 47, "raman_active": false, "kinetic_energy": "F 76%, Ag 24%", "motion": "stretches Ag–F"}, {"frequency_cm-1": 427, "symmetry": "Au", "relative_intensity": null, "raman_active": false, "kinetic_energy": "F 85%", "motion": "stretches Ag–F"}, {"frequency_cm-1": 427, "symmetry": "B1u (∥ c)", "relative_intensity": 71, "raman_active": false, "kinetic_energy": "F 76%, Ag 24%", "motion": "stretches Ag–F"}, {"frequency_cm-1": 429, "symmetry": "B2u (∥ b)", "relative_intensity": 100, "raman_active": false, "kinetic_energy": "F 85%, Ag 15%", "motion": "stretches Ag–F"}]}, "structure": {"cell": {"a": 6.371, "b": 8.358, "c": 6.039}, "sites": [["K", "4c", 0.0553, 0.25, 0.5113], ["Ag", "4a", 0, 0, 0], ["F", "4c", -0.0166, 0.25, 0.067], ["F", "8d", 0.1869, 0.5347, 0.2785]], "relaxed_in": "r²SCAN", "starting_structure": "a measured one from the Crystallography Open Database"}, "ground_state": {"method": "r²SCAN", "program": "dft", "energy_above_hull_meV_per_atom": 0, "magnetic_order": "antiferromagnetic"}, "notes_on_the_results": {"notes": ["In r²SCAN the gap is under 0.3 eV, so the crystal was relaxed again in PBEsol+U, with a U of 5 eV on Ag. These results are for that crystal, and the structure that is given is the one from which it began. The new cell is 1.0% larger, and its gap on the k-mesh is 0.94 eV.", "The Born charges, as means over directions and each element's atoms, are 1.19 for K, 2.16 for Ag and −1.12 for F. A line's dipole needn't follow from the mean Born charges, since their principal values run from 1.64 to 2.59 for Ag and from −2.24 to −0.52 for F.", "The remaining notes are on the crystal's structure and ground state.", "The crystal's relaxation moved far from the starting structure.", "Without a U, the gap in r²SCAN of a compound with moments on an open d shell can be several times too narrow."]}, "run_times": {"this_property": ["PBEsol+U single point, 4 runs (20 atoms, spin-polarised): from 11 s (36 k-points) to 15 s (3×3×3 k-mesh, light settings) on 4 vCPUs (AMD EPYC), summing to 49 s.", "PBEsol+U single point, 2 runs (20 atoms, spin-polarised): 25 s (192 k-points) and 53 s (120 k-points) on 16 vCPUs (AMD EPYC).", "PBEsol+U search for the lowest filling of the orbitals, 2 runs (20 atoms, 8 k-points, spin-polarised, light settings): 14 s each on 4 vCPUs (AMD EPYC).", "PBEsol+U relaxation (20 atoms, 72 k-points, spin-polarised, 7 steps): 18 s on 16 vCPUs (AMD EPYC).", "PBEsol+U single point with band energies, 2 runs (20 atoms, 120 k-points, spin-polarised): 19 s (bands at 31 k-points) and 32 s (bands at 140 k-points) on 16 vCPUs (AMD EPYC).", "PBEsol+U DFPT Γ-point phonons, permittivity and Born charges with their ground state (20 atoms, 72 k-points, further k-points of its own for the field's response, spin-polarised): 5.5 min on 16 vCPUs (AMD EPYC).", "Together these used 2.2 vCPU-hours."]}}